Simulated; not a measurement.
{"formula": "In", "space_group": "I4/mmm", "property": "dilute substitutional solute", "of": {"solute": "Sn"}, "method": {"name": "r²SCAN supercell, relaxed in a fixed cell and corrected for its strain", "program": "dft", "known_error": "In pure non-magnetic metals, plain r²SCAN missed 22 measured heats of solution by 0.13 eV on average and up to 0.5, 32 changes of volume by 0.6 Å³ and up to 3.8, with transition metals' the worst, and 18 bindings with a vacancy by 0.07 eV and up to 0.2, and all three heats at saturation were 0.3 to 0.7 eV too high."}, "notes": ["One atom of Sn took the place of one of In in a supercell of 48 atoms that repeats every 9.3 Å, and the atoms were relaxed in the fixed cell.", "No site between the atoms was calculated. Each relaxation kept its starting symmetry, so a lower form with less would have been missed. Zero-point motion and the entropy of vibrations are left out."], "structure": {"cell": {"a": 3.286, "c": 4.872}, "sites": [["In", "2a", 0, 0, 0]], "relaxed_in": "r²SCAN", "starting_structure": "a measured one from the Crystallography Open Database"}, "values": {"replaces": "In", "heat_of_solution_from_its_element_eV": 0.24, "heat_of_solution_at_saturation_eV": 0.24, "change_of_volume_Å3_per_solute_atom": 2.8, "strongest_binding_with_a_neighbouring_vacancy_eV": 0.0}, "ground_state": {"method": "r²SCAN", "program": "dft", "energy_above_hull_meV_per_atom": 0, "magnetic_order": "none"}, "notes_on_the_results": {"notes": ["Its heat of solution is 0.24 eV, counted from grey Sn (space group Fd-3m). None of the compounds of Sn that were calculated would form first, so the heat at saturation is the same. The higher that is, the less dissolves. r²SCAN puts grey tin about 0.1 eV too low beside the metal, which raises a heat that is counted from it.", "Relaxing moves the nearest atoms: 12 In by under 0.01 Å on average. By the cell's stress and the host's bulk modulus, each atom of Sn would swell the crystal by 2.8 Å³, or 10% of a mean atom's volume. No moment was put on the solute.", "Its binding energy with a vacancy of In at 3.29 Å is 0.00 eV, which is too little to tell from none. There the Sn moves 0.08 Å towards the empty site. With other neighbours it is −0.12 eV for In at 3.37 Å. Each is counted from the solute and the vacancy in cells of their own, with every cell corrected for its strain."]}, "run_times": {"this_property": ["Choice of a supercell: 3 s on 16 vCPUs (Intel Xeon).", "r²SCAN single point, 3 runs (1 atom, 6,144 k-points): 31 to 36 s each on 4 vCPUs (AMD EPYC), summing to 1.7 min.", "r²SCAN single point, 5 runs (128 k-points): from 45 s (47 atoms) to 2.9 min (48 atoms) on 16 vCPUs (AMD EPYC), summing to 9.3 min.", "r²SCAN relaxation in a fixed cell, 8 runs (18 k-points): from 16 s (48 atoms, 3 steps) to 3.0 min (47 atoms, 10 steps) on 16 vCPUs (AMD EPYC), summing to 7.6 min.", "Together these used 4.6 vCPU-hours.", "Its runs, timed or not, include those on the perfect crystal, but not any shared ones behind its elements' energies and its competing phases."]}}